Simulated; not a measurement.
{"formula": "Co2CrSi", "space_group": "Fm-3m", "property": "Bader charges", "method": {"name": "r²SCAN, with Bader's analysis of the density", "program": "our DFT code", "known_error": "In our tests on over 100 crystals, our DFT code's and VASP's mean charges of an element differed by 0.01 e in the median, and by about 0.3 e at most, in perchlorates, where our DFT code's match a calculation with all the electrons."}, "notes": ["A Bader charge is not an oxidation state: in a salt it's usually smaller, and in an alloy it also counts how the atoms share the space.", "Our own script averages the atoms' charges, and gives any maximum of the density on a bond between two like atoms of a non-metal or metalloid to those atoms.", "Electrons between the atoms, as in an electride, count as an atom's unless the density has a maximum there.", "The remaining notes are on the crystal's structure and ground state.", "r²SCAN can give a metal moments that are too large, or that the real one lacks, and can choose the wrong order."], "structure": {"cell": {"a": 5.589}, "sites": [["Co", "8c", 0.25, 0.25, 0.25], ["Cr", "4a", 0, 0, 0], ["Si", "4b", 0.5, 0.5, 0.5]], "relaxed_in": "r²SCAN", "starting_structure": "a calculated one from the Open Quantum Materials Database"}, "values": {"mean_charges_e": {"Co": -0.43, "Cr": 0.8, "Si": 0.06}, "mean_basin_volumes_Å3": {"Co": 11.3, "Cr": 9.2, "Si": 11.8}}, "ground_state": {"method": "r²SCAN", "program": "our DFT code", "energy_above_hull_meV_per_atom": 0, "magnetic_order": "ferromagnetic"}, "run_times": {"this_property": ["Our DFT code, r²SCAN single point with Bader charges (4 atoms, 17×17×17 k-mesh, spin-polarised): 24 s on 4 vCPUs (AMD EPYC)."]}}